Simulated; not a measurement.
{"formula": "AgNbO3", "space_group": "Pbcm", "property": "the band gap as a Kohn–Sham gap plus an explicit derivative discontinuity", "method": {"name": "the GLLB-SC potential, starting from the crystal as relaxed in r²SCAN", "program": "GPAW 26.7.0", "run_in": "GLLB-SC", "in_general": "Kuisma and colleagues' potential (2010) models exact exchange, and jumps when an electron is added. It runs self-consistently on the ground state's structure, in any antiferromagnetic order, without spin–orbit coupling. Against measured gaps (Tran and Blaha's list, 2017), at measured cells, ours err by 0.35 eV without bias for 29 common s–p semiconductors. They average 0.8 eV too high for 19 wide-gap insulators, and 0.9 too low for four copper(I) compounds. GPAW gives the levels and the discontinuity, and our own scripts find the band edges. Any check in JDFTx uses pseudopotentials from an atomic solver of our own, since it can't read GPAW's files."}, "structure": {"cell": {"a": 5.575, "b": 5.639, "c": 15.579}, "sites": [["Ag", "4c", 0.2414, 0.25, 0], ["Ag", "4d", 0.2377, 0.2201, 0.25], ["Nb", "8e", 0.2565, 0.7182, 0.125], ["O", "4c", 0.8088, 0.25, 0], ["O", "4d", 0.3052, 0.7714, 0.25], ["O", "8e", 0.0415, 0.034, 0.6398], ["O", "8e", 0.461, 0.0413, 0.1102]], "relaxed_in": "r²SCAN", "starting_structure": "a measured one from the Crystallography Open Database"}, "values": {"band_gap_in_GLLB-SC_in_eV": 4.43, "excess_of_the_least_direct_gap_over_the_band_gap_in_GLLB-SC_in_eV": 0.03}, "notes_on_the_results": {"notes": ["Band gap in GLLB-SC, by GPAW, on the structure that r²SCAN gave: 4.43 eV, indirect, from a point near k = (0.39, 0.09, 0.01) to Γ. The least direct gap is 4.46 eV, at Γ. Here k is in the reciprocal axes of the conventional cell.", "The Kohn–Sham levels lie 3.04 eV apart, and the derivative discontinuity raises the empty ones by 1.39 eV.", "Band gap in r²SCAN itself, by our DFT code in the ground state: 2.09 eV, indirect, from a point near k = (0.45, 0.15, 0) to a point near k = (0.5, 0.48, 0)."]}, "run_times": {"this_calculation": ["GPAW, GLLB-SC ground state and band-edge search (40 atoms, 18 k-points): 97 min on 16 vCPUs (AMD EPYC)."]}}